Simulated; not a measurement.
{"step": "Ti(CH3CH(CH2)O)(CH3CH(CH3)O)* → Ti(CH3CH(CH3)O)* + CH3CH(CH2)O*", "face": "Ti₅Si₃(0001)", "about": "Part of a network of reactions for the thermal atomic layer deposition of Ti5Si3 on itself. The slab was cut from the crystal at rev-vdW-DF2's lattice (a = 7.444, c = 5.105 Å), and is 7.7 Å thick, with its lowest 53% of atoms held and Si and Ti outermost. In rev-vdW-DF2 it had the lowest surface energy of 13 endings of 3 low-index faces that aren't polar, each in its smallest cell, at chemical potentials midway between those of the film's equilibria with its two neighbouring solids. It's a magnet in rev-vdW-DF2, with up to 0.3 μB on an atom, and the learned potentials that proposed its structures take no spin. In rev-vdW-DF2's tests of this slab with Cl, CO and an adatom, a finer k-mesh than the energies' moved an energy of adsorption by up to 0.005 eV (0.2%), and more held layers by 0.08 eV (3.8%), where the percentages are of those energies' mean size. The moments lie in the slab's held underside, and the calculated crystal has none. They vary by a few μB a cell with the method and the k-mesh, at little cost in energy. r²SCAN+rVV10 would make the clean slab a stronger magnet, and 10 meV an atom lower than without spin, but that state isn't used.", "method": "Plane-wave PAW DFT in our DFT code. rev-vdW-DF2 made the structures and vibrations, from starts that learned potentials proposed, and r²SCAN+rVV10, optB88-vdW and RPBE are single points on those structures. optB88-vdW is close kin to rev-vdW-DF2, so their agreement shows little, and RPBE has no dispersion, so it binds large fragments too weakly. A star marks what is adsorbed. Each fragment is alone in its cell on a clean face, where a film that grows is crowded and rough. Energies are electronic, with no zero-point energy unless they say so. The slab is Ti54Si36, with its lowest 48 atoms held, in a cell of 1.44 nm² by 25 Å, with a dipole correction. Its k-mesh is 2×2 shifted for structures and 3×3 shifted for energies, which are extrapolated from a Gaussian smearing of 0.2 eV. Each energy had a search for lower electronic states. rev-vdW-DF2's also tested for a magnet, and the other methods have spin only where it found one. Wavenumbers are with the slab held still, so by the reduced mass the stretch of a bond to one of its atoms is too low, by up to about half where that atom is much the lighter. Reactants and products are each at their lowest found, and apart, from runs that aren't among those timed here. Atoms count as bonded within 1.22 times the sum of their covalent radii plus 0.1 Å, and hollows of different stacking aren't told apart.", "search": "The learned potential PET-MAD began 18 scans and 40 guesses with the bonds half made, and refined the lowest, which it also tried at 24 other places. Another learned potential climbed from 32 copies of the lowest tops. DFT tried 4 of the lowest paths, and a lower one may exist. Moves between sites and conformers are taken to be faster than the step. One calculator jumped between all these structures, which is the likely cause of any warning on its trajectory's energy.", "known_errors": ["Against 15 barriers of small molecules on Ru, Rh, Ir and NiAl, derived from measurements (three are those of functionals that match molecular beams, one of them RPBE), the mean absolute error was 0.41 eV (46% of the mean size) in rev-vdW-DF2, 0.50 (55%) in r²SCAN+rVV10, 0.35 (39%) in optB88-vdW and 0.16 (18%) in RPBE. On average rev-vdW-DF2 put the 7 from the gas 0.56 eV (77%) too low, the 5 splittings on the surface 0.29 eV (31%) too low and the 3 recombinations 0.28 eV (22%) too high. In rev-vdW-DF2, 29 differences between them of over 0.2 eV (0.87 on average) were 58% off, and 86% had the right sign. So rev-vdW-DF2 missed our pass mark (0.2 eV and 25%, with differences under 50% off and 85% right in sign). RPBE met it. Trends between faces are barely tested. No measured case had a halogen, a precursor or a large ligand, or was on Mo or a silicide.", "In all 26 whole reactions that were checked against tabulated enthalpies (of metal halides, carbonyls and RuO₄), all four methods put the way from the gaseous precursor to the film too far uphill, by a mean 1.6 to 1.9 eV a molecule (47% to 57% of the mean size). Their spread doesn't show this error, and how it's shared among the steps is unknown.", "A random 162 steps were searched again on PET-MAD alone, about three times as hard and from another seed. In rev-vdW-DF2 its top was over 0.1 eV lower (about 14% of a typical barrier) in 24, and that much higher in 11. Only 10 of the lower ones were converged saddles that lead to the products, and those were at most 0.5 eV lower.", "As a test of the program alone, VASP made r²SCAN+rVV10 single points on the same structures for 1099 steps of smaller fragments without spin. Its barriers differed from our DFT code's by a mean 0.004 eV (0.6% of their mean size), and by at most 0.03."], "outcome": "The top is a saddle that was converged on DFT's forces, with a negative curvature along its mode. DFT relaxations from its two sides gave the structures before and after it. Those could stop at 0.05 eV/Å, so either may be a shelf and no true minimum.", "top_above_the_reactants_eV": {"rev-vdW-DF2": 1.6, "r²SCAN+rVV10": 1.76, "optB88-vdW": 1.61, "RPBE": 1.49, "range": "0.27 eV, 17% of their mean size (0.16 eV without RPBE)"}, "reaction_energy_eV": {"rev-vdW-DF2": 0.44, "r²SCAN+rVV10": 0.5, "optB88-vdW": 0.48, "RPBE": 0.49, "range": "0.06 eV, 13% of their mean size (0.06 eV without RPBE)", "signs": "agree"}, "rates": {"about": "By transition-state theory, at kT/h over the highest in free energy of the top and the two sides, with no tunnelling, diffusion or count of equivalent paths. Where two fragments meet, a constant is per site, and is to be multiplied by both coverages. The adsorbate's atoms vibrate harmonically on a rigid slab, with imaginary modes and those under 50 cm⁻¹ raised to that, which understates the entropy of what is loosely bound.", "°C": [200, 300, 400], "forward": {"rev-vdW-DF2_zero_point_change_to_the_top_eV": -0.02, "rev-vdW-DF2_prefactor_over_the_top_at_300_°C_per_s": "1.7e+13", "log10_rate_constant_per_s": {"rev-vdW-DF2": [-3.7, -0.7, 1.4], "r²SCAN+rVV10": [-5.3, -2.0, 0.3], "optB88-vdW": [-3.7, -0.7, 1.4], "RPBE": [-2.5, 0.3, 2.3], "range": [2.8, 2.3, 2.0], "range_without_RPBE": [1.6, 1.3, 1.1]}}, "backward": {"rev-vdW-DF2_zero_point_change_to_the_top_eV": -0.03, "rev-vdW-DF2_prefactor_over_the_top_at_300_°C_per_s": "1.4e+13", "log10_rate_constant_per_s": {"rev-vdW-DF2": [1.0, 3.2, 4.7], "r²SCAN+rVV10": [0.1, 2.4, 4.1], "optB88-vdW": [1.4, 3.5, 5.0], "RPBE": [2.8, 4.6, 5.9], "range": [2.7, 2.2, 1.8], "range_without_RPBE": [1.3, 1.1, 0.9]}}}, "in_rev-vdW-DF2": {"apart": {"Ti(CH3CH(CH2)O)(CH3CH(CH3)O)*": "Ti to 3 Si and 3 Ti; C to 3 Ti; H to 1 Ti; C to 1 Ti; O to 1 Ti (×2)", "Ti(CH3CH(CH3)O)*": "Ti to 3 Si and 4 Ti; O to 1 Ti", "CH3CH(CH2)O*": "C to 1 Si and 1 Ti; C to 1 Ti; O to 3 Ti"}, "along_the_path": {"before": {"eV_against_the_top_on_the_structures_mesh": -1.58, "parting_Ti1–O11_Å": 1.99, "bonded": "Ti to 3 Si and 3 Ti; C to 3 Ti; H to 1 Ti; C to 1 Ti; O to 1 Ti (×2)"}, "top": {"eV_against_the_top_on_the_structures_mesh": 0.0, "parting_Ti1–O11_Å": 3.79, "bonded": "Ti to 3 Si and 4 Ti; C to 2 Ti; O to 1 Ti (×2)"}, "after": {"eV_against_the_top_on_the_structures_mesh": -1.05, "parting_Ti1–O11_Å": 4.32, "bonded": "Ti to 3 Si and 4 Ti; C to 1 Si and 1 Ti; C to 1 Ti; O to 3 Ti; O to 1 Ti"}}, "at_the_top": {"bonds_to_the_slab_Å": {"Ti1–Ti(s)": [2.53, 2.87, 3.1, 3.32], "Ti1–Si(s)": [2.61, 2.63, 2.66], "C2–Ti(s)": [2.38, 2.39], "O11–Ti(s)": [1.84], "O22–Ti(s)": [2.03]}, "own_bonds_Å": {"C2–C5": 1.53, "C5–C7": 1.52, "C5–O11": 1.43, "C12–C16": 1.53, "C16–C18": 1.52, "Ti1–O22": 2.02, "C16–O22": 1.44}, "bader_charge_e": -0.69, "bader_charges_e": {"Ti1": 1.12, "C2": -0.47, "C5": 0.5, "C7": 0.01, "O11": -1.13, "C12": -0.04, "C16": 0.48, "C18": 0.03, "O22": -1.15}, "work_function_eV": {"clean": 4.54, "with_it": 3.56}, "d_band_centre_of_the_bonded_atoms_when_clean_eV": 0.99, "moment_of_the_cell_μB": {"clean": 2.07, "with_it": 2.69}, "largest_move_of_a_slab_atom_Å": 0.37, "wavenumbers_cm-1": "109i 48 49 59 78 105 147 151 151 163 206 232 233 245 289 290 317 336 379 384 463 507 524 526 593 811 838 890 907 912 914 972 1013 1068 1081 1115 1131 1145 1147 1288 1289 1310 1311 1333 1335 1359 1359 1418 1426 1429 1441 1444 1461 2723 2819 2864 2877 2919 2928 2934 2941 2989 3004 3006 3011 3019", "structure_Å": "Ti1 0.00 0.00 1.24; C2 -5.21 -0.51 1.72; H3 -4.85 -1.56 1.91; H4 -6.24 -0.53 2.14; C5 -4.34 0.48 2.50; H6 -4.99 1.21 3.03; C7 -3.41 -0.17 3.52; H8 -2.76 -0.90 3.01; H9 -3.98 -0.69 4.30; H10 -2.77 0.59 4.00; O11 -3.57 1.22 1.56; C12 1.12 -0.62 3.74; H13 1.75 -0.62 4.65; H14 1.64 0.06 3.03; H15 0.13 -0.20 4.02; C16 0.96 -2.02 3.14; H17 1.96 -2.39 2.82; C18 0.32 -3.01 4.09; H19 -0.67 -2.66 4.41; H20 0.19 -3.98 3.58; H21 0.95 -3.16 4.98; O22 0.13 -1.88 1.97; Ti(s) 0.03 0.15 -1.29; Ti(s) 2.22 2.01 -0.21; Ti(s) 0.46 -2.59 0.10; Ti(s) -2.60 1.14 0.00; Si(s) 2.18 -0.66 -0.03; Si(s) -1.84 -1.27 -0.15; Si(s) -0.27 2.39 0.10; Ti(s) -4.38 -1.68 -0.19; Ti(s) -5.70 0.89 -0.15"}}, "doubts": ["Some of these results are doubtful; see the notes after them."], "notes_on_the_results": {"doubts": ["Ti(CH3CH(CH2)O)(CH3CH(CH3)O)* has no spin in r²SCAN+rVV10, which would make the slab a stronger magnet. Its energy includes rev-vdW-DF2's change with spin less the clean slab's, of -0.04 eV.", "Ti(CH3CH(CH2)O)(CH3CH(CH3)O)* had the program's warning on its electronic state: unconfirmed state.", "Ti(CH3CH(CH3)O)* has no spin in r²SCAN+rVV10, which would make the slab a stronger magnet. Its energy includes rev-vdW-DF2's change with spin less the clean slab's, of -0.05 eV.", "Ti(CH3CH(CH3)O)* had the program's warning on its electronic state: unconfirmed state.", "CH3CH(CH2)O* has no spin in r²SCAN+rVV10, which would make the slab a stronger magnet. Its energy includes rev-vdW-DF2's change with spin less the clean slab's, of -0.02 eV.", "CH3CH(CH2)O* had the program's warning on its electronic state: unconfirmed state.", "The top has no spin in r²SCAN+rVV10, which would make the slab a stronger magnet. Its energy includes rev-vdW-DF2's change with spin less the clean slab's, of -0.03 eV.", "The top had the program's warning on its electronic state: unconfirmed state."]}, "run_times": ["a search for a fragment's poses with the learned potential PET-MAD (112 atoms): 1,213 s on 16 vCPUs (AMD EPYC).", "a search for a step's saddles with the learned potential PET-MAD (112 atoms): 2,729 s on 16 vCPUs (AMD EPYC).", "rev-vdW-DF2 search for a saddle and its ends in our DFT code, with the learned potential PET-MAD choosing the steps, 2 runs (112 atoms): 2,704 to 7,749 s each on 16 vCPUs (AMD EPYC, Intel Xeon).", "rev-vdW-DF2 relaxation of a slab in our DFT code (90 atoms): 360 s on 16 vCPUs (AMD EPYC).", "rev-vdW-DF2 single point on a slab in our DFT code, with a search for lower electronic states, 4 runs (90 to 112 atoms): 38 to 9,352 s each on 16 vCPUs (AMD EPYC, Intel Xeon).", "r²SCAN+rVV10 single point on a slab in our DFT code, with a search for lower electronic states, 2 runs (90 to 112 atoms): 334 to 382 s each on 16 vCPUs (Intel Xeon).", "optB88-vdW single point on a slab in our DFT code, with a search for lower electronic states (90 atoms): 889 s on 16 vCPUs (AMD EPYC).", "RPBE single point on a slab in our DFT code, with a search for lower electronic states (90 atoms): 1,175 s on 16 vCPUs (AMD EPYC).", "searches for saddles and their ends with a learned potential, and not DFT (112 atoms): 38 s on one shared H100.", "rev-vdW-DF2 single point on a slab in our DFT code, with a search for lower electronic states (112 atoms): 3,354 s on 32 vCPUs (Intel Xeon).", "optB88-vdW single point on a slab in our DFT code, with a search for lower electronic states (112 atoms): 1,823 s on 32 vCPUs (Intel Xeon).", "RPBE single point on a slab in our DFT code, with a search for lower electronic states (112 atoms): 835 s on 32 vCPUs (Intel Xeon).", "rev-vdW-DF2 force constants of an adsorbate by finite differences in our DFT code, 4 runs (112 atoms): 1,246 to 1,859 s each on 16 vCPUs (AMD EPYC, Intel Xeon)."]}